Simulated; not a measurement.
{"material": "amorphous SiO₂/largely crystalline HfO₂ with an oxide layer of 50% Ca and 50% Po", "family": "dipole layers between amorphous silica and largely crystalline hafnia", "design": {"dopant": "Ca", "codopant": "Po", "share": 50}, "added_cations_1e14_per_cm2": {"Ca": 3.63, "Po": 3.63}, "method": "Learned potentials made this structure. NEP89 quenched the two films, and PET-MAD relaxed them, and then, with every mass set to 25 u, melted the middle of the stack at 5000 K, held it at 3200 K for 4.5 ps, cooled it to 1400 K in 9 ps and then to 100 K, and relaxed it. r²SCAN at 500 eV (PAW, Γ point, dipole correction) then relaxed it for up to 12 steps, towards 0.12 eV/Å. Atoms tagged 0 stayed where the potentials put them, and those tagged 2 moved as one body. The undoped stacks' and crystalline oxides' values were calculated beforehand in the DFT code, with the same PAW files. A threshold shift is the vacuum step of a blank, which is the same stack with a layer of HfO₂, less this stack's.", "check_against_measurements": "This method missed its check: for six elements, differences between mean shifts were 0.32 V off, where 0.25 was allowed and predicting no change gives 0.44. That supports a large change's direction, and not its size. The other quantities are unchecked. No measured shift was compared for Ca. No measured shift was compared for Po.", "limits": "There is no silicon channel, gate metal or fixed charge, and the layer was put at the interface by hand. The potentials have no explicit long-range electrostatics. PET-MAD's energies favour large dipoles more than r²SCAN's do, so it probably exaggerates differences between layers. The slab's free faces can set its gap. The melt's height is fixed by an assumed volume for each oxide, which the added thickness mostly repeats.", "note": "This is one small glass. Its step scatters from glass to glass by 0.6 to 1.2 V, depending on the layer, so only the mean of many is a prediction. A state's shares are as the DFT code divides it among the atoms, and another division would give other shares.", "zero_of_the_shifts": "The blank only adds HfO₂ to HfO₂, which should shift nothing, yet its vacuum step lies 0.26 ± 0.05 V from that of the stack with no layer, for an unknown cause. So the zero of these shifts is unsure by about that much, and those from the blank were mostly more negative than the measured ones.", "threshold_shift_of_all_cells_V": {"mean": -0.968, "standard_error": 0.074, "cells": 127, "mean_from_the_stack_with_no_layer": -0.707}, "r2SCAN": {"vacuum_step_hafnia_less_silica_eV": -2.229, "slab_gap_eV": 1.841, "highest_filled_state_shares": {"O": 0.94, "Si": 0.04, "Hf": 0.0, "Po": 0.0, "Ca": 0.02}, "lowest_empty_state_shares": {"O": 0.47, "Si": 0.03, "Hf": 0.01, "Po": 0.49, "Ca": 0.0}, "threshold_shift_V": 0.669, "largest_force_left_eV_per_angstrom": 0.102, "dopants": {"Ca": {"effective_coordination_number": 4.75, "oxygen_bond_angstrom": 2.333, "share_of_its_oxygens_on_Si": 0.37, "share_of_its_oxygens_on_Hf": 0.58}, "Po": {"effective_coordination_number": 3.55, "oxygen_bond_angstrom": 2.077, "share_of_its_oxygens_on_Si": 0.36, "share_of_its_oxygens_on_Hf": 0.43}}, "Si_O_Si_bridges": 42, "oxygens_on_one_Si": 12, "O_O_bonds": 0}, "structure_from_the_learned_potentials": {"cell_angstrom": [10.5, 10.5, 29.0], "elements": "O O Si O O O O Si Si O O Si O O O Si O O Si Si Si O O Si O O O Si O O Si Si O O O O O Si Si O O O Si Si O O Si O O Si O O O O O O O O O Si O Si Si O O O O Si Si O O Si O Hf O Hf O Hf Hf O O Hf Hf O O O O Hf O O O O O O O Hf O Hf O Hf O Hf O O Hf O O Hf O O O Hf O Hf O O O O O Hf O O O Hf O O O O Hf Hf O Hf Hf Hf O O O Hf O O O O O Hf O O Po Ca O Ca Po O O O Ca Po O O O O Po Ca O O", "tags": "01110100010100111001001000001100110001001010111011101010000110101111011111221112112122221122211211111212211122222222111112111212122112122221122211111111111111111111", "positions_angstrom": [[2.293, 9.936, 7.118], [7.378, 0.508, 10.335], [5.219, 7.514, 11.861], [2.53, 5.806, 10.286], [10.026, 10.475, 7.323], [8.996, 6.549, 12.165], [7.614, 9.796, 6.014], [3.198, 8.731, 6.524], [0.568, 2.601, 8.591], [4.811, 0.37, 10.398], [9.346, 1.275, 5.226], [7.532, 1.082, 11.851], [1.461, 1.271, 8.599], [9.196, 4.045, 5.358], [7.456, 4.939, 13.682], [6.718, 6.397, 9.635], [1.193, 2.141, 18.001], [6.15, 9.936, 8.17], [1.002, 10.329, 8.018], [7.819, 6.471, 13.347], [3.392, 6.002, 7.4], [3.493, 7.612, 7.677], [8.038, 7.4, 9.788], [0.441, 7.893, 5.724], [5.853, 1.203, 6.208], [0.282, 7.858, 7.365], [1.754, 5.787, 7.466], [6.083, 5.442, 6.666], [5.517, 7.303, 10.301], [1.97, 8.015, 11.555], [0.398, 6.431, 8.176], [9.341, 2.633, 6.147], [7.011, 5.081, 10.491], [3.87, 3.557, 10.772], [2.081, 8.043, 5.452], [0.166, 2.857, 7.049], [4.703, 9.292, 6.042], [3.005, 4.318, 9.705], [6.062, 10.117, 6.554], [10.09, 9.16, 5.142], [7.467, 2.672, 12.066], [6.029, 2.026, 8.669], [2.523, 6.485, 11.72], [9.2, 10.286, 5.918], [1.086, 9.275, 9.27], [1.611, 3.705, 9.185], [1.032, 9.149, 10.848], [9.614, 5.577, 7.58], [3.541, 0.655, 12.82], [4.796, 0.035, 11.991], [9.808, 2.636, 9.557], [6.267, 6.156, 8.108], [4.053, 6.478, 12.308], [4.55, 5.86, 6.199], [1.375, 0.118, 11.418], [10.116, 6.56, 5.212], [7.469, 5.895, 5.892], [5.995, 3.833, 6.669], [8.076, 2.392, 7.127], [6.075, 0.559, 9.365], [4.66, 8.959, 12.197], [9.087, 5.544, 6.003], [1.949, 0.929, 12.668], [3.85, 4.76, 8.37], [9.99, 8.711, 11.221], [8.127, 7.28, 14.775], [6.529, 7.227, 12.749], [9.341, 7.31, 10.717], [6.465, 2.39, 7.152], [9.837, 3.422, 16.141], [10.495, 6.545, 9.788], [7.028, 7.304, 16.083], [2.804, 1.979, 19.991], [8.178, 0.701, 19.709], [4.654, 0.528, 21.848], [8.146, 1.79, 23.427], [1.012, 0.302, 13.914], [0.951, 5.954, 19.728], [2.798, 3.43, 18.384], [6.392, 2.941, 23.856], [3.021, 3.788, 16.405], [6.348, 8.644, 18.543], [9.892, 4.376, 22.325], [0.995, 4.632, 18.253], [4.653, 5.778, 21.843], [9.898, 0.5, 23.801], [1.142, 0.534, 21.844], [4.648, 7.038, 23.424], [9.866, 1.964, 19.777], [6.367, 4.562, 20.152], [9.901, 8.191, 23.854], [8.149, 8.506, 22.041], [4.65, 8.505, 22.036], [6.395, 9.853, 20.244], [1.801, 2.532, 12.657], [4.646, 1.79, 23.427], [6.437, 1.877, 19.952], [4.826, 5.901, 19.699], [7.95, 9.889, 18.195], [6.447, 3.254, 18.419], [8.052, 1.992, 17.995], [1.143, 1.791, 23.426], [8.484, 0.745, 15.02], [1.142, 3.258, 22.034], [1.145, 7.041, 23.421], [1.731, 7.437, 18.688], [2.953, 4.895, 20.036], [9.829, 3.341, 18.226], [6.402, 0.5, 23.799], [4.645, 3.252, 22.032], [2.895, 5.748, 23.786], [9.898, 9.628, 22.328], [8.141, 5.784, 21.844], [2.894, 4.371, 22.322], [8.143, 3.257, 22.036], [1.137, 5.781, 21.841], [4.574, 2.279, 18.271], [6.203, 3.077, 16.249], [4.849, 10.092, 18.202], [4.871, 4.465, 15.87], [6.533, 7.116, 19.926], [2.896, 8.188, 23.852], [10.444, 9.59, 15.968], [4.628, 0.877, 19.768], [9.817, 4.58, 20.191], [6.396, 5.749, 23.8], [9.756, 7.068, 19.631], [6.396, 8.19, 23.858], [3.034, 8.874, 18.307], [6.401, 9.624, 22.33], [8.153, 0.533, 21.846], [1.073, 0.863, 19.771], [8.164, 5.916, 19.657], [6.394, 4.375, 22.327], [8.126, 4.535, 18.202], [9.893, 2.942, 23.854], [2.896, 0.499, 23.795], [8.147, 7.038, 23.428], [2.894, 2.94, 23.852], [1.231, 10.103, 18.167], [9.914, 9.964, 20.192], [1.148, 8.508, 22.03], [9.892, 5.75, 23.796], [2.899, 9.624, 22.327], [4.496, 7.509, 18.53], [4.866, 4.778, 18.024], [1.506, 0.382, 16.222], [5.555, 4.081, 11.99], [8.967, 0.568, 12.398], [6.771, 0.554, 16.458], [8.588, 3.206, 14.534], [7.754, 7.17, 17.583], [4.014, 4.189, 14.0], [1.621, 5.655, 12.809], [9.893, 8.663, 18.134], [1.892, 4.037, 14.05], [5.918, 6.167, 15.782], [10.066, 3.776, 13.337], [2.872, 9.419, 16.325], [6.199, 0.512, 12.672], [9.497, 9.866, 14.006], [9.035, 3.962, 11.011], [2.952, 9.865, 20.132], [6.37, 8.77, 16.312]]}, "structure_after_r2SCAN": {"cell_angstrom": [10.5, 10.5, 29.0], "elements": "O O Si O O O O Si Si O O Si O O O Si O O Si Si Si O O Si O O O Si O O Si Si O O O O O Si Si O O O Si Si O O Si O O Si O O O O O O O O O Si O Si Si O O O O Si Si O O Si O Hf O Hf O Hf Hf O O Hf Hf O O O O Hf O O O O O O O Hf O Hf O Hf O Hf O O Hf O O Hf O O O Hf O Hf O O O O O Hf O O O Hf O O O O Hf Hf O Hf Hf Hf O O O Hf O O O O O Hf O O Po Ca O Ca Po O O O Ca Po O O O O Po Ca O O", "tags": "01110100010100111001001000001100110001001010111011101010000110101111011111221112112122221122211211111212211122222222111112111212122112122221122211111111111111111111", "positions_angstrom": [[2.293, 9.936, 7.118], [7.421, 0.474, 10.278], [5.316, 7.549, 11.839], [2.564, 5.767, 10.314], [10.026, 10.475, 7.323], [9.085, 6.52, 12.099], [7.614, 9.796, 6.014], [3.198, 8.731, 6.524], [0.568, 2.601, 8.591], [4.856, 0.364, 10.413], [9.346, 1.275, 5.226], [7.62, 1.095, 11.761], [1.461, 1.271, 8.599], [9.196, 4.045, 5.358], [7.526, 4.896, 13.574], [6.776, 6.461, 9.603], [1.309, 2.089, 17.776], [6.15, 9.936, 8.17], [1.002, 10.329, 8.018], [7.904, 6.424, 13.255], [3.392, 6.002, 7.4], [3.493, 7.612, 7.677], [8.112, 7.453, 9.75], [0.441, 7.893, 5.724], [5.853, 1.203, 6.208], [0.282, 7.858, 7.365], [1.754, 5.787, 7.466], [6.083, 5.442, 6.666], [5.602, 7.401, 10.27], [2.087, 8.036, 11.504], [0.398, 6.431, 8.176], [9.341, 2.633, 6.147], [7.069, 5.158, 10.476], [3.901, 3.505, 10.723], [2.081, 8.043, 5.452], [0.166, 2.857, 7.049], [4.703, 9.292, 6.042], [3.014, 4.29, 9.693], [6.062, 10.117, 6.554], [10.09, 9.16, 5.142], [7.549, 2.682, 11.959], [6.029, 2.026, 8.669], [2.619, 6.506, 11.71], [9.2, 10.286, 5.918], [1.089, 9.246, 9.236], [1.597, 3.714, 9.193], [1.124, 9.144, 10.807], [9.614, 5.577, 7.58], [3.627, 0.67, 12.834], [4.885, 0.046, 12.005], [9.809, 2.605, 9.554], [6.267, 6.156, 8.108], [4.163, 6.493, 12.257], [4.55, 5.86, 6.199], [1.52, 0.117, 11.319], [10.116, 6.56, 5.212], [7.469, 5.895, 5.892], [5.995, 3.833, 6.669], [8.076, 2.392, 7.127], [6.093, 0.557, 9.35], [4.763, 8.976, 12.258], [9.087, 5.544, 6.003], [2.049, 0.957, 12.563], [3.85, 4.76, 8.37], [10.092, 8.7, 11.24], [8.275, 7.21, 14.674], [6.643, 7.255, 12.7], [9.408, 7.324, 10.684], [6.465, 2.39, 7.152], [9.945, 3.378, 15.954], [10.545, 6.534, 9.786], [7.143, 7.263, 15.928], [2.907, 1.954, 19.779], [8.288, 0.671, 19.493], [4.76, 0.501, 21.626], [8.252, 1.763, 23.205], [1.055, 0.35, 13.774], [1.061, 5.917, 19.505], [2.901, 3.395, 18.185], [6.498, 2.914, 23.634], [3.123, 3.759, 16.197], [6.452, 8.614, 18.354], [9.998, 4.349, 22.102], [1.108, 4.6, 18.028], [4.759, 5.751, 21.62], [10.004, 0.473, 23.579], [1.248, 0.506, 21.621], [4.754, 7.011, 23.202], [9.978, 1.935, 19.562], [6.474, 4.532, 19.929], [10.007, 8.164, 23.632], [8.255, 8.479, 21.818], [4.756, 8.478, 21.813], [6.493, 9.828, 20.024], [1.912, 2.553, 12.566], [4.752, 1.763, 23.205], [6.538, 1.848, 19.738], [4.938, 5.868, 19.488], [8.061, 9.853, 17.991], [6.56, 3.218, 18.217], [8.157, 1.956, 17.793], [1.249, 1.764, 23.203], [8.631, 0.722, 14.916], [1.248, 3.23, 21.812], [1.251, 7.014, 23.198], [1.85, 7.396, 18.467], [3.061, 4.858, 19.814], [9.932, 3.314, 18.013], [6.508, 0.473, 23.576], [4.751, 3.225, 21.81], [3.001, 5.721, 23.564], [10.004, 9.601, 22.105], [8.247, 5.757, 21.621], [3.0, 4.344, 22.099], [8.249, 3.23, 21.814], [1.243, 5.754, 21.618], [4.676, 2.243, 18.049], [6.323, 3.035, 16.032], [4.96, 10.065, 17.978], [5.0, 4.427, 15.679], [6.632, 7.084, 19.736], [3.002, 8.161, 23.63], [10.589, 9.534, 15.781], [4.73, 0.845, 19.55], [9.922, 4.553, 19.96], [6.502, 5.721, 23.578], [9.87, 7.027, 19.404], [6.502, 8.163, 23.635], [3.153, 8.834, 18.084], [6.507, 9.596, 22.107], [8.26, 0.506, 21.623], [1.175, 0.829, 19.562], [8.268, 5.893, 19.435], [6.5, 4.348, 22.104], [8.229, 4.505, 17.978], [9.999, 2.915, 23.632], [3.002, 0.472, 23.572], [8.253, 7.011, 23.206], [3.0, 2.913, 23.63], [1.352, 10.064, 17.972], [10.023, 9.936, 19.965], [1.254, 8.481, 21.808], [9.998, 5.722, 23.574], [3.005, 9.597, 22.105], [4.608, 7.475, 18.33], [4.979, 4.745, 17.81], [1.622, 0.331, 16.052], [5.624, 4.054, 11.864], [9.057, 0.587, 12.305], [6.836, 0.519, 16.256], [8.687, 3.169, 14.365], [7.851, 7.124, 17.426], [4.12, 4.165, 13.835], [1.744, 5.741, 12.859], [10.012, 8.634, 17.93], [2.018, 4.036, 13.96], [6.027, 6.141, 15.621], [10.154, 3.781, 13.212], [2.996, 9.398, 16.108], [6.306, 0.54, 12.644], [9.6, 9.869, 13.861], [9.119, 4.019, 10.94], [3.074, 9.827, 19.906], [6.49, 8.732, 16.12]]}, "run_times": ["melt and quench of 2 cells with the learned potential PET-MAD, 64 runs (164 atoms): 1,978 to 8,835 s each on 4 vCPUs (AMD EPYC, Intel Xeon).", "r²SCAN relaxation, 127 runs (164 atoms): 495 to 2,556 s each on 16 vCPUs (AMD EPYC, Intel Xeon).", "HSE06 single point, 4 runs (164 atoms): 1,406 to 2,789 s each on 16 vCPUs (Intel Xeon)."]}